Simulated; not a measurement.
{"formula": "Ag2CuAsS4", "space_group": "I-4", "property": "large polarons", "method": {"name": "r²SCAN, by Fröhlich's model and Feynman's solution of it, from the band masses, the Born charges and the vibrations at Γ", "program": "dft", "known_error": "In our tests on six simple semiconductors and halides, the electrons' coupling lay within 20% of the value that follows from measurements in five (listed by Devreese, arXiv:cond-mat/0004497) and was half of it in CuCl (whose measured phonon we took from memory), and holes, edges of d or f bands and compounds of Pb, Bi or Po weren't tested."}, "notes": ["Spin–orbit coupling is left out. Where the edge is made of the p, d or f levels of As, it can change a mass severalfold, and the other values change with the mass.", "Masses are in electron masses, at the polar phonons' energy from each band edge, and α is the Fröhlich coupling. The model leaves out short-range forces, which can trap a carrier whatever its α.", "Here k is in the reciprocal vectors of the cell that is given.", "The remaining notes are on the crystal's structure and ground state.", "r²SCAN puts Cu's and Ag's filled d levels too high, so such a compound's gap is typically 0.6 to 1.1 eV too narrow, and can close."], "caution": "Some of these results are doubtful; see the notes after them.", "structure": {"cell": {"a": 5.696, "c": 10.343}, "sites": [["Ag", "2a", 0, 0, 0], ["Ag", "2c", 0, 0.5, 0.25], ["Cu", "2b", 0, 0, 0.5], ["As", "2d", 0, 0.5, 0.75], ["S", "8g", 0.2045, 0.2574, 0.6251]], "relaxed_in": "r²SCAN", "starting_structure": "a calculated one from the Alexandria database"}, "values": {"electron_frohlich_coupling": null, "electron_polaron_binding_meV": null, "electron_polaron_mass_m_e": null, "hole_frohlich_coupling": null, "hole_polaron_binding_meV": null, "hole_polaron_mass_m_e": null, "mean_longitudinal_polar_phonon_meV": null}, "ground_state": {"method": "r²SCAN", "program": "dft", "energy_above_hull_meV_per_atom": 13, "magnetic_order": "none"}, "notes_on_the_results": {"notes": ["A polar vibration is so soft that the coupling depends on small errors in the forces. The lowest polar one lies at 20 cm⁻¹, and its kinetic energy is 76% Ag and 15% S. Adding (2.5 meV)² to the square of each vibration's energy changes the coupling by more than our limit of 8%.", "ε∞ is 9.96 and ε₀ is 12.5, and 1/ε∞ − 1/ε₀, as a mean over directions, is 0.0201. The longitudinal polar modes that screen most lie between 11 and 45 meV. One mean stands for them only roughly. Of all this, only ε∞ counts as a value.", "Electrons, at Γ: the conductivity mass is 0.13, and α uses ⟨√m⟩² = 0.13. Summed over the polar modes, α is 0.18, and with a mean phonon of 25 meV the length √(ħ/2mω) is 34.2 Å. The polaron is bound by 4.6 meV, and its mass is 0.14. None of these numbers for the electrons counts as a value, since they rest on that soft vibration.", "Holes, at a point near k = (0.03, 0, 0.01): the conductivity mass is 1.3, and α uses ⟨√m⟩² = 1.6, over 2 bands. Summed over the polar modes, α is 0.64, and with a mean phonon of 25 meV the length √(ħ/2mω) is 9.9 Å. The polaron is bound by 15.9 meV, and its mass is 1.5. By direction and band, the masses run from about 0.66 to 4.5 or more, so one mass stands for them only roughly. Another valley at a point near k = (0.61, 0.02, 0), 0.14 eV further from the gap, is left out. None of these numbers for the holes counts as a value, since they rest on that soft vibration.", "The lowest vibration at Γ, at 20 cm⁻¹, is too near zero to tell whether the crystal would distort.", "With so narrow a calculated gap, ε∞ and a light band's mass can be far off, and the polarons' values with them."]}, "run_times": {"this_property": ["r²SCAN DFPT Γ-point phonons, permittivity and Born charges with their ground state (8 atoms, 245 k-points, 9×9×9 k-mesh for the density and further k-points of its own for the field's response): 2.0 min on 16 vCPUs (AMD EPYC).", "r²SCAN single point with band energies, 5 runs (8 atoms, 128 k-points): from 8 s (bands at 1 k-point) to 14 s (bands at 49 k-points) on 4 vCPUs (AMD EPYC), summing to 56 s.", "r²SCAN single point with band energies (8 atoms, 128 k-points, bands at 393 k-points): 26 s on 16 vCPUs (AMD EPYC).", "Together these used 42 vCPU-minutes."]}}